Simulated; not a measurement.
{"title": "Zn dissolved in PtAl₂", "series": ["Guests in PtAl₂, on the Al site", "Guests in PtAl₂, on the Pt site", "Zn in intermetallic compounds, on a host atom's site"], "method": "Plane-wave PAW DFT in our DFT code, in a neutral periodic cell of the ideal crystal, of fixed size, at 0 K, with no zero-point energy or spin–orbit coupling. The learned potential PET-OMat-S 1.0 proposed starting structures, and gives none of the values. r²SCAN relaxed them with quicker settings: a 2×2×2 k-mesh, a smearing of 0.2 eV, coarser grids, larger cores for a host's late metals, and plane waves that fade out around 390 eV. r²SCAN's energies are single points at those structures, on a 6×6×6 mesh (interpolated from a coarser one) with that cutoff at 570 eV and a search for lower electronic and magnetic states, and are extrapolated from a smearing of 0.1 eV to none. PBEsol, RPBE and optB86b-vdW gave single points on the coarse mesh, with spin only where r²SCAN has moments and with those structures stretched to each one's own lattice, and take r²SCAN's correction for the mesh.", "definitions": "A solution energy is that of putting one guest atom in the crystal, and is positive where that costs energy. The guest comes from hexagonal close-packed Zn. A removed host atom goes to a reservoir at either of two limits. Each is where the host meets that pure element (face-centred cubic Pt; face-centred cubic Al) or, if that comes first, where the other element's vacancies cost nothing. Each method has its own limits, which are named as in r²SCAN. These are outer bounds, which ignore antisites, the host's other compounds and any that the guest would form. A relaxation volume is by how much the defect would swell a free crystal, from the cell's pressure. The strain energy is roughly what that swelling would take off the solution energy, and hasn't been taken off. A route's highest saddle includes the making of any vacancy, and so is its activation energy in equilibrium, along its easiest direction. Routes and sites that aren't listed aren't compared, and may be lower.", "known_errors": "These solution energies haven't been checked against measurements. In compounds, activation energies were on average 51% off the measured ones, and 9 of 10 were too high. That misses our mark for the values. In tests, a final mesh 1.6 times as dense moved 9 solution energies by 0.03 eV on average (0.9% of their size, and 0.06 eV at most). Cells of twice the size moved 15 solution energies by 0.05 eV on average (1.4% of their size, and 0.19 eV at most). VASP in our DFT code's place moved 9 solution energies by 0.01 eV on average (0.3% of their size, and 0.03 eV at most).", "host": {"name": "PtAl₂", "structure": "fluorite", "space_group": "Fm-3m (225)", "r²SCAN lattice constants, Å": [5.906, 5.906, 5.906], "r²SCAN bulk modulus, GPa": 141, "supercell": "96 sites, at least 11.81 Å from their images", "formation energy, eV per atom": {"r²SCAN": -0.97, "PBEsol": -0.87, "RPBE": -0.88, "optB86b-vdW": -0.88}, "r²SCAN mean Bader charges, e": {"Pt": -4.03, "Al": 2.02}, "r²SCAN chemical potentials, in eV from the pure elements'": {"Pt-rich": {"Pt": 0.0, "Al": -1.45}, "Al-rich": {"Pt": -2.9, "Al": 0.0}}}, "sites": {"on the Pt site": {"solution energy, eV": {"against pure Pt": {"r²SCAN": 2.59, "PBEsol": 2.39, "RPBE": 2.47, "optB86b-vdW": 2.42}, "Pt-rich": {"r²SCAN": 2.59, "PBEsol": 2.39, "RPBE": 2.47, "optB86b-vdW": 2.42}, "Al-rich": {"r²SCAN": -0.31, "PBEsol": -0.21, "RPBE": -0.16, "optB86b-vdW": -0.24}}, "agreement": "r²SCAN, PBEsol, RPBE and optB86b-vdW put its value against pure Pt from 2.39 to 2.59 eV, a spread of 8% of r²SCAN's value.", "in r²SCAN": {"guest's nearest atoms' distances, Å": {"Al": [2.58, 2.58, 2.58, 2.58, 2.58, 2.58, 2.58, 2.58]}, "guest's Bader charge, e": -2.5, "guest's Bader volume, Å³": 28.7, "guest's moment, μB": 0.0, "relaxation volume, Å³": 0.2, "those distances in the perfect crystal, Å": {"Al": [2.56, 2.56, 2.56, 2.56, 2.56, 2.56, 2.56, 2.56]}, "guest's distance from the site, Å": 0.0, "largest move of a host atom, Å": 0.02, "strain energy of the fixed cell, eV": 0.0, "atoms around the guest (x y z from it, Å)": "Al -1.49 1.49 1.49; Al 1.49 1.49 1.49; Al 1.49 -1.49 1.49; Al 1.49 1.49 -1.49; Al -1.49 -1.49 1.49; Al -1.49 1.49 -1.49; Al 1.49 -1.49 -1.49; Al -1.49 -1.49 -1.49"}}, "on the Al site": {"solution energy, eV": {"against pure Al": {"r²SCAN": 0.84, "PBEsol": 0.83, "RPBE": 0.76, "optB86b-vdW": 0.81}, "Pt-rich": {"r²SCAN": -0.61, "PBEsol": -0.47, "RPBE": -0.56, "optB86b-vdW": -0.52}, "Al-rich": {"r²SCAN": 0.84, "PBEsol": 0.83, "RPBE": 0.76, "optB86b-vdW": 0.81}}, "agreement": "r²SCAN, PBEsol, RPBE and optB86b-vdW put its value against pure Al from 0.76 to 0.84 eV, a spread of 10% of r²SCAN's value.", "in r²SCAN": {"guest's nearest atoms' distances, Å": {"Pt": [2.59, 2.59, 2.59, 2.59], "Al": [2.94, 2.94, 2.94, 2.94, 2.95, 2.95]}, "guest's Bader charge, e": 0.42, "guest's Bader volume, Å³": 14.0, "guest's moment, μB": 0.0, "relaxation volume, Å³": -0.2, "those distances in the perfect crystal, Å": {"Pt": [2.56, 2.56, 2.56, 2.56], "Al": [2.95, 2.95, 2.95, 2.95, 2.95, 2.95]}, "guest's distance from the site, Å": 0.0, "largest move of a host atom, Å": 0.04, "strain energy of the fixed cell, eV": 0.0, "atoms around the guest (x y z from it, Å)": "Pt 1.50 -1.50 -1.50; Pt 1.50 1.50 1.50; Pt -1.50 -1.50 1.50; Pt -1.50 1.50 -1.50; Al 0.00 0.00 -2.94; Al -2.94 0.00 0.00; Al 0.00 -2.94 0.00; Al 2.94 0.00 0.00; Al 0.00 2.95 0.00; Al 0.00 0.00 2.95"}}}, "compared": {"Pt-rich": {"lowest of these sites": {"r²SCAN": "Al site", "PBEsol": "Al site", "RPBE": "Al site", "optB86b-vdW": "Al site"}, "each route's highest saddle over the guest on its lowest site, eV": {"by Al vacancies": {"r²SCAN": 2.01, "PBEsol": 2.12, "RPBE": 1.67, "optB86b-vdW": 1.91}}}, "Al-rich": {"lowest of these sites": {"r²SCAN": "Pt site", "PBEsol": "Pt site", "RPBE": "Pt site", "optB86b-vdW": "Pt site"}, "each route's highest saddle over the guest on its lowest site, eV": {"by Al vacancies": {"r²SCAN": 4.61, "PBEsol": 4.45, "RPBE": 3.91, "optB86b-vdW": 4.28}}}}, "run_times": ["r²SCAN relaxation of the perfect supercell, in our DFT code (96 atoms): 54 s on 16 vCPUs (Intel Xeon).", "r²SCAN single points at the full cutoff, on the fine mesh with a search for lower electronic states, and on the coarse mesh, in our DFT code, 3 runs (96 atoms): 28 to 47 s each on one H100.", "single points in PBEsol, RPBE, optB86b-vdW, in our DFT code, 3 runs (96 atoms): 9 to 12 s each on one H100.", "relaxations of a reference crystal or molecule in each functional, in our DFT code, 8 runs (1 to 3 atoms): 6 to 16 s each on 8 vCPUs (AMD EPYC, Intel Xeon).", "a search for single sites' forms with the learned potential PET-OMat-S 1.0, which only proposes structures, 2 runs (96 atoms): 57 to 75 s each on 4 vCPUs (AMD EPYC).", "r²SCAN relaxations of one site, in our DFT code, 2 runs (96 atoms): 39 to 41 s each on 8 vCPUs (AMD EPYC 9755)."]}